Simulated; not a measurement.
{"formula": "In7GaBi4", "space_group": "C2/m", "property": "optical response and colour of a metal", "method": {"name": "r²SCAN+rVV10", "program": "dft", "known_error": "In our tests on 21 metals, its reflectance near 633 nm missed the measured one by 4 percentage points in the median, but by 19 to 28 in copper, TiN and AuAl₂, and in an earlier test by 38 in VN."}, "notes": ["The spectrum is that of independent particles, without local fields or spin–orbit coupling. The free electrons' damping isn't calculated, but taken as 0.1 eV. The transitions between bands are smeared by 0.1 eV, and their lifetimes, which would smooth peaks and dips, are left out.", "A reflectance is a flat surface's at normal incidence, and the colour is that of its mirror reflection in daylight. They and ε are means over polarisations. The film is free-standing and has that mean ε, and the sunlight is AM1.5G. The sphere is far smaller than the wavelength, and a value for a range is a mean over photon energy.", "The lowest plasmon is taken as the first energy at which ε₁ rises through zero with an ε₂ under 2, or under 5 if that zero is sharp. The strongest peak of energy loss can lie far higher. Over 8 eV ε₁ often grazes zero, so the plasmon can be many eV wide, and another zero could have counted. Its energy hasn't been tested against measurement."], "caution": "The crystal's structure or ground state is in some doubt; see the notes after the results.", "values": {"unscreened_plasma_energy_of_free_electrons_eV": 5.01, "least_unscreened_plasma_energy_over_polarisations_eV": 3.68, "polarisation_of_plasmon_and_onset": "in the direction in which the crystal conducts best", "lowest_plasmon_eV": 11.72, "interband_onset_eV": null, "reflectance_percent": {"450 nm": 67, "550 nm": 68, "633 nm": 71, "650 nm": 71}, "permittivity_at_633_nm": {"ε1": -16, "ε2": 22}, "interband_ε2": {"0.5 eV": 150, "0.75 eV": 82, "1 eV": 53, "1.25 eV": 38, "1.5 eV": 28, "2 eV": 21, "3 eV": 13, "5 eV": 3.5}, "plasmonic_quality_−ε1/ε2_at_633_nm": 0.75, "colour_CIELAB": {"L*": 86, "a*": 2, "b*": 1, "C*": 2}, "sunlight_absorbed_by_an_opaque_piece_percent": 27, "daylight_through_a_10_nm_film_percent": 20, "width_of_hyperbolic_range_eV": 0.0, "absorption_of_a_small_sphere_in_water_um2_per_um3": {"400 to 700 nm": 12, "700 to 1350 nm": 3.1}, "mean_interband_ε2_from_800_to_2500_nm": 62}, "structure": {"cell": {"a": 14.878, "b": 5.632, "c": 10.625, "beta": 126.15}, "sites": [["In", "2a", 0, 0, 0], ["In", "4i", 0.1477, 0, 0.8446], ["In", "4i", 0.2933, 0, 0.7165], ["In", "4i", 0.4533, 0, 0.5954], ["Ga", "2b", 0, 0.5, 0], ["Bi", "4i", 0.1086, 0, 0.3668], ["Bi", "4i", 0.2835, 0, 0.2027]], "relaxed_in": "r²SCAN+rVV10", "starting_structure": "a calculated one from the Alexandria database"}, "ground_state": {"method": "r²SCAN+rVV10", "program": "dft", "energy_above_hull_meV_per_atom": 103, "magnetic_order": "none"}, "notes_on_the_results": {"notes": ["The free electrons' plasma energy is 5.01 eV (6.2 along b, 4.8 at 58° from a and 3.7 at 22° from c). The plasmon is given for light polarised in the direction in which the crystal conducts best. With the transitions between bands, the lowest plasmon lies at 11.72 eV, where that polarisation's ε₁ rises through zero and ε₂, with the free electrons' part, is 0.34.", "For light polarised in the direction in which the crystal conducts best, the ε₂ of the transitions between bands is already over 1 at 0.3 eV, the lowest energy that is looked at, so no onset is given. A clear window, in which it stays under 1 just above the plasmon, is looked for only where the plasmon lies under 5 eV.", "At 633 nm, by axis, ε is −22 + 23i at 61° from a, −22 + 21i along b and −4.3 + 21i at 24° from c. Depending on the polarisation, the reflectance runs from 59 to 77%, a contrast of 18 points.", "The absorption of a small sphere of it in water has no strong, clear peak between 0.5 and 5 eV, but rises to 107 μm² per μm³ by 5 eV. The sphere's plasmon needs ε₁ near −3.5 and a small ε₂.", "The remaining notes are on the crystal's structure and ground state.", "Started from a learned potential's guess instead, DFT relaxes the crystal into another form, with space group C2/m and 30.01 Å³ per atom, which is 28 meV per atom lower, and which the energy above the hull doesn't count."]}, "run_times": {"this_property": ["r²SCAN+rVV10 single point with independent-particle optics (12 atoms, 180 k-points, 90-point k-mesh for the optics, 181 bands, k·p interpolation between the k-points): 86 s on 16 vCPUs (AMD EPYC)."]}}